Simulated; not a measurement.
{"material": "amorphous SiO₂/largely crystalline HfO₂ with an oxide layer of Eu, at 3.6×10¹⁴ cations/cm²", "family": "thinner and thicker dipole layers between amorphous silica and largely crystalline hafnia", "design": {"dopant": "Eu", "codopant": null, "share": 50, "cations": 4}, "added_cations_1e14_per_cm2": {"Eu": 3.63}, "method": "Learned potentials made this structure. NEP89 quenched the two films, and PET-MAD relaxed them, and then, with every mass set to 25 u, melted the middle of the stack at 5000 K, held it at 3200 K for 4.5 ps, cooled it to 1400 K in 9 ps and then to 100 K, and relaxed it. r²SCAN in VASP at 420 eV (PAW, Γ point, dipole correction) then relaxed it for up to 12 steps, towards 0.12 eV/Å. Atoms tagged 0 stayed where the potentials put them, and those tagged 2 moved as one body. A threshold shift is the vacuum step of a blank, which is the same stack with a layer of HfO₂, less this stack's. The learned potential is poor for open 4f shells, so it melted Y in place of Eu, and only the DFT relaxation tells the two apart. There Eu is trivalent, with its 4f electrons held in the core, so their levels are left out of the gap. Our DFT code has no PAW file of Eu, Gd or Yb with 4f in the core, so VASP calculated these cells. The undoped ones are our DFT code's. The blank's layer has as many cations as this one. What HSE06 adds to the blank is taken from a blank with eight. No cell was tested for whether bonds still join the silica to the hafnia.", "check_against_measurements": "At this dose the method failed its check. With La, Al and Y, mean shifts from the blank were 0.165 V off, where predicting no shift gives 0.166, though the three came out in the measured order. From the stack with no layer, which wasn't the check's zero, they were 0.05 V off. The measured values were interpolated or scaled from other doses, and the other elements and quantities are unchecked at this one. No measured shift was compared for Eu.", "limits": "There is no silicon channel, gate metal or fixed charge, and the layer was put at the interface by hand. The potentials have no explicit long-range electrostatics. PET-MAD's energies favour large dipoles more than r²SCAN's do, so it probably exaggerates differences between layers. The slab's free faces can set its gap. The melt's height is fixed by an assumed volume for each oxide, which the added thickness mostly repeats.", "note": "This is one small glass. Its step scatters from glass to glass by 0.6 to 1.2 V, depending on the layer, so only the mean of many is a prediction. A state's shares are of its weight inside VASP's PAW spheres, and another division would give other shares.", "zero_of_the_shifts": "The blank only adds HfO₂ to HfO₂, which should shift nothing, yet its vacuum step lies 0.21 ± 0.05 V from that of the stack with no layer, for an unknown cause. So the zero of these shifts is unsure by about that much, and those from the blank were mostly more negative than the measured ones.", "threshold_shift_of_all_cells_V": {"mean": -0.26, "standard_error": 0.078, "cells": 127, "mean_from_the_stack_with_no_layer": -0.049}, "r2SCAN": {"vacuum_step_hafnia_less_silica_eV": -2.85, "slab_gap_eV": 3.46, "highest_filled_state_shares": {"O": 0.92, "Si": 0.0, "Hf": 0.0, "Eu": 0.07}, "lowest_empty_state_shares": {"O": 0.14, "Si": 0.0, "Hf": 0.86, "Eu": 0.0}, "threshold_shift_V": 0.375, "largest_force_left_eV_per_angstrom": 0.082, "dopants": {"Eu": {"effective_coordination_number": 4.79, "oxygen_bond_angstrom": 2.282, "share_of_its_oxygens_on_Si": 0.8, "share_of_its_oxygens_on_Hf": 0.55}}, "Si_O_Si_bridges": 38, "oxygens_on_one_Si": 20, "O_O_bonds": 0}, "structure_from_the_learned_potentials": {"cell_angstrom": [10.5, 10.5, 28.0], "elements": "O O O O O O Si Si Si O O O Si O Si Si Si Si O O O O O Si O O O Si O O Si O O O Si O O O Si O O Si O O O O O Si Si O Si O O O O O Si O O Si O Si O Si Si Si O O Si O O O O Hf Hf O Hf Hf O O Hf O O O Hf O O O O O O O Hf O Hf O O O O O Hf Hf O O O Hf Hf Hf O Hf O Hf O O O Hf O Hf O O O O O Hf O O O O O Hf O O Hf O Hf O O O Hf O O Hf Hf O O Eu Eu O O O O Eu O Eu", "tags": "1100110000001101000110000111010110110110110000010000101110000101010101111222211212222121212221212122212221121111211212122121111222121111111122121111111111", "positions_angstrom": [[7.867, 5.07, 12.6], [3.489, 6.28, 11.107], [2.245, 6.961, 6.028], [9.739, 0.756, 5.241], [3.305, 2.335, 13.344], [5.745, 10.397, 10.791], [4.377, 3.445, 6.809], [8.325, 4.834, 6.589], [2.793, 5.748, 6.956], [3.972, 4.904, 6.177], [1.731, 2.239, 8.879], [9.006, 8.667, 5.569], [6.49, 8.195, 15.314], [3.694, 8.838, 12.678], [6.05, 4.673, 8.817], [7.425, 3.748, 11.552], [5.438, 9.182, 6.645], [8.047, 7.608, 6.366], [8.058, 1.578, 7.012], [0.939, 1.557, 13.49], [3.891, 8.329, 10.093], [2.16, 9.079, 7.778], [0.265, 2.458, 6.818], [9.608, 6.411, 8.6], [4.755, 3.789, 8.369], [8.864, 3.109, 11.35], [2.11, 3.779, 15.34], [1.091, 8.407, 15.478], [3.973, 8.956, 5.97], [5.848, 1.221, 14.351], [6.451, 1.424, 6.89], [6.235, 2.982, 12.396], [4.879, 3.564, 14.858], [10.213, 9.863, 7.448], [8.36, 4.693, 14.139], [9.56, 6.026, 10.13], [1.187, 9.284, 5.371], [5.592, 6.147, 9.352], [3.379, 2.891, 14.886], [9.506, 5.06, 7.702], [7.408, 3.474, 14.615], [1.964, 2.284, 12.403], [5.422, 9.258, 8.288], [1.712, 4.614, 7.428], [3.032, 2.526, 6.695], [6.487, 8.022, 6.239], [5.645, 2.652, 6.177], [4.137, 6.77, 9.637], [9.346, 2.083, 6.152], [3.34, 6.514, 8.268], [2.411, 8.58, 6.242], [6.914, 4.845, 7.436], [2.109, 1.05, 11.32], [8.411, 7.38, 7.975], [0.963, 10.09, 9.613], [0.12, 8.589, 14.241], [2.089, 0.819, 9.66], [0.404, 7.352, 8.371], [8.251, 6.157, 5.652], [1.647, 2.975, 7.45], [6.047, 0.08, 6.086], [3.094, 7.872, 11.481], [5.942, 1.275, 8.422], [6.086, 2.796, 14.003], [10.173, 9.781, 5.827], [5.193, 0.062, 9.291], [8.738, 3.546, 5.668], [3.599, 0.474, 9.269], [0.667, 8.96, 8.392], [6.8, 4.074, 10.103], [1.521, 8.084, 11.649], [7.014, 8.388, 13.814], [1.535, 3.642, 11.763], [2.03, 4.438, 21.227], [9.027, 4.432, 21.233], [0.278, 0.296, 20.935], [0.284, 7.021, 22.328], [7.17, 8.236, 18.588], [9.119, 4.12, 19.089], [7.281, 5.547, 20.948], [0.453, 8.046, 18.688], [7.281, 0.298, 20.942], [5.533, 5.878, 22.759], [0.263, 3.018, 20.744], [3.78, 1.768, 22.328], [7.064, 0.993, 17.093], [2.028, 0.628, 22.745], [10.45, 6.37, 17.796], [5.527, 3.066, 22.712], [5.248, 7.063, 18.403], [2.038, 8.321, 22.691], [3.797, 8.27, 20.739], [0.275, 1.77, 22.327], [7.565, 6.349, 18.159], [3.788, 7.023, 22.327], [2.177, 9.644, 15.28], [9.034, 8.318, 22.705], [0.082, 3.948, 16.857], [2.034, 5.881, 22.751], [2.022, 3.068, 22.694], [5.534, 9.683, 21.223], [1.792, 5.393, 17.036], [9.03, 0.623, 22.753], [3.783, 0.298, 20.933], [5.538, 8.32, 22.703], [7.125, 2.525, 18.545], [5.274, 0.592, 16.337], [5.533, 4.432, 21.236], [5.327, 9.367, 15.335], [3.717, 3.169, 18.667], [5.124, 1.868, 18.154], [5.713, 5.467, 17.286], [5.525, 0.623, 22.751], [5.897, 6.737, 15.768], [0.485, 1.408, 16.789], [7.278, 1.769, 22.335], [9.107, 1.349, 15.041], [9.029, 9.682, 21.226], [3.908, 9.923, 17.391], [9.036, 5.876, 22.757], [3.788, 3.019, 20.746], [1.94, 9.525, 19.044], [3.785, 5.545, 20.943], [2.087, 0.222, 17.169], [3.778, 4.721, 17.247], [5.534, 4.202, 19.145], [3.433, 1.61, 15.962], [9.021, 3.066, 22.71], [7.276, 3.016, 20.75], [2.032, 9.687, 21.219], [9.89, 4.136, 13.919], [0.28, 5.544, 20.942], [3.838, 8.4, 18.683], [2.187, 1.754, 18.583], [0.226, 2.725, 18.581], [1.843, 4.275, 18.98], [9.03, 1.601, 18.575], [9.057, 9.051, 18.949], [0.067, 2.546, 15.026], [5.648, 9.449, 19.172], [0.278, 8.269, 20.742], [7.286, 7.023, 22.334], [8.901, 5.176, 17.288], [7.287, 8.267, 20.745], [8.508, 5.708, 15.37], [9.002, 0.121, 16.744], [5.67, 9.832, 12.885], [2.322, 7.056, 18.324], [0.458, 9.096, 16.919], [7.177, 3.951, 17.17], [7.478, 8.726, 16.593], [10.227, 4.737, 11.654], [1.659, 6.912, 15.73], [1.498, 9.742, 13.011]]}, "structure_after_r2SCAN": {"cell_angstrom": [10.5, 10.5, 28.0], "elements": "O O O O O O Si Si Si O O O Si O Si Si Si Si O O O O O Si O O O Si O O Si O O O Si O O O Si O O Si O O O O O Si Si O Si O O O O O Si O O Si O Si O Si Si Si O O Si O O O O Hf Hf O Hf Hf O O Hf O O O Hf O O O O O O O Hf O Hf O O O O O Hf Hf O O O Hf Hf Hf O Hf O Hf O O O Hf O Hf O O O O O Hf O O O O O Hf O O Hf O Hf O O O Hf O O Hf Hf O O Eu Eu O O O O Eu O Eu", "tags": "1100110000001101000110000111010110110110110000010000101110000101010101111222211212222121212221212122212221121111211212122121111222121111111122121111111111", "positions_angstrom": [[7.614, 4.998, 12.559], [3.494, 6.166, 11.071], [2.245, 6.961, 6.028], [9.739, 0.756, 5.241], [3.164, 2.268, 13.33], [5.716, 10.395, 10.75], [4.377, 3.445, 6.809], [8.325, 4.834, 6.589], [2.793, 5.748, 6.956], [3.972, 4.904, 6.177], [1.731, 2.239, 8.879], [9.006, 8.667, 5.569], [6.215, 7.931, 15.162], [3.422, 8.73, 12.645], [6.05, 4.673, 8.817], [7.254, 3.639, 11.553], [5.438, 9.182, 6.645], [8.047, 7.608, 6.366], [8.058, 1.578, 7.012], [0.769, 1.501, 13.357], [3.858, 8.269, 10.126], [2.16, 9.079, 7.778], [0.265, 2.458, 6.818], [9.608, 6.411, 8.6], [4.755, 3.789, 8.369], [8.706, 2.996, 11.442], [1.837, 3.659, 15.242], [0.785, 8.218, 15.27], [3.973, 8.956, 5.97], [5.573, 1.117, 14.318], [6.451, 1.424, 6.89], [6.0, 2.901, 12.355], [4.676, 3.47, 14.891], [10.213, 9.863, 7.448], [8.109, 4.608, 14.075], [9.471, 6.033, 10.122], [1.187, 9.284, 5.371], [5.625, 6.15, 9.364], [3.158, 2.802, 14.869], [9.506, 5.06, 7.702], [7.204, 3.344, 14.532], [1.863, 2.234, 12.343], [5.422, 9.258, 8.288], [1.712, 4.614, 7.428], [3.032, 2.526, 6.695], [6.487, 8.022, 6.239], [5.645, 2.652, 6.177], [4.153, 6.729, 9.628], [9.346, 2.083, 6.152], [3.34, 6.514, 8.268], [2.411, 8.58, 6.242], [6.914, 4.845, 7.436], [2.104, 1.028, 11.271], [8.411, 7.38, 7.975], [0.964, 10.06, 9.645], [-0.205, 8.428, 14.049], [2.091, 0.811, 9.623], [0.404, 7.352, 8.371], [8.251, 6.157, 5.652], [1.647, 2.975, 7.45], [6.047, 0.08, 6.086], [2.973, 7.713, 11.427], [5.942, 1.275, 8.422], [5.851, 2.688, 13.961], [10.173, 9.781, 5.827], [5.179, 0.069, 9.253], [8.738, 3.546, 5.668], [3.588, 0.462, 9.218], [0.667, 8.96, 8.392], [6.746, 3.997, 10.083], [1.378, 7.819, 11.48], [6.756, 8.145, 13.673], [1.455, 3.608, 11.725], [1.686, 4.144, 21.014], [8.683, 4.138, 21.02], [-0.066, 0.003, 20.722], [-0.06, 6.728, 22.115], [6.831, 7.962, 18.396], [8.769, 3.836, 18.92], [6.937, 5.254, 20.735], [0.11, 7.819, 18.484], [6.937, 0.004, 20.729], [5.189, 5.584, 22.546], [-0.081, 2.725, 20.531], [3.436, 1.475, 22.115], [6.748, 0.724, 16.962], [1.684, 0.335, 22.532], [10.119, 6.119, 17.665], [5.183, 2.772, 22.499], [4.896, 6.833, 18.133], [1.694, 8.028, 22.478], [3.453, 7.977, 20.527], [-0.07, 1.476, 22.114], [7.199, 6.072, 18.027], [3.444, 6.73, 22.114], [1.85, 9.482, 15.098], [8.69, 8.025, 22.492], [-0.257, 3.72, 16.701], [1.69, 5.588, 22.538], [1.678, 2.775, 22.481], [5.19, 9.39, 21.01], [1.457, 5.187, 16.868], [8.686, 0.33, 22.54], [3.439, 0.004, 20.72], [5.194, 8.026, 22.49], [6.834, 2.267, 18.372], [4.957, 0.382, 16.23], [5.189, 4.139, 21.023], [5.111, 9.166, 15.254], [3.39, 2.908, 18.458], [4.83, 1.605, 18.045], [5.378, 5.197, 17.072], [5.181, 0.33, 22.538], [5.576, 6.48, 15.577], [0.192, 1.201, 16.572], [6.933, 1.476, 22.122], [8.835, 1.194, 14.78], [8.685, 9.389, 21.013], [3.556, 9.696, 17.21], [8.692, 5.582, 22.544], [3.444, 2.726, 20.534], [1.601, 9.276, 18.856], [3.441, 5.252, 20.73], [1.75, -0.01, 16.994], [3.44, 4.508, 17.11], [5.181, 3.953, 18.951], [3.16, 1.506, 15.924], [8.677, 2.773, 22.498], [6.932, 2.723, 20.537], [1.688, 9.394, 21.007], [9.657, 4.074, 13.914], [-0.064, 5.251, 20.729], [3.503, 8.15, 18.475], [1.842, 1.509, 18.414], [-0.086, 2.469, 18.381], [1.515, 4.012, 18.797], [8.735, 1.352, 18.357], [8.72, 8.78, 18.781], [-0.211, 2.391, 14.862], [5.308, 9.175, 18.973], [-0.066, 7.975, 20.529], [6.942, 6.73, 22.121], [8.568, 4.939, 17.175], [6.943, 7.974, 20.532], [8.191, 5.616, 15.316], [8.695, -0.139, 16.455], [5.462, 9.711, 12.777], [1.982, 6.828, 18.138], [0.15, 8.864, 16.73], [6.866, 3.694, 17.019], [7.223, 8.405, 16.436], [10.102, 4.697, 11.646], [1.318, 6.713, 15.563], [1.171, 9.601, 12.727]]}, "run_times": ["melt and quench of 2 cells with the learned potential PET-MAD, 64 runs (154 atoms): 1,886 to 5,614 s each on 4 vCPUs (AMD EPYC, Intel Xeon).", "r²SCAN relaxation in VASP, 127 runs (154 atoms): 874 to 3,984 s each on 16 vCPUs (AMD EPYC, Intel Xeon).", "HSE06 single point in VASP, 4 runs (154 atoms): 1,485 to 1,872 s each on 16 vCPUs (AMD EPYC, Intel Xeon)."]}